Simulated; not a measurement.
{"formula": "Y4Se2S", "space_group": "R-3m", "property": "Bader charges", "method": {"name": "r²SCAN+rVV10, with Bader's analysis of the density", "program": "our DFT code", "known_error": "In our tests on over 100 crystals, our DFT code's and VASP's mean charges of an element differed by 0.01 e in the median, and by about 0.3 e at most, in perchlorates, where our DFT code's match a calculation with all the electrons."}, "notes": ["Sites are numbered by element in the order of the structure's list, and are given only where an element's atoms differ by 0.05 e or more.", "A Bader charge is not an oxidation state: in a salt it's usually smaller, and in an alloy it also counts how the atoms share the space.", "Our own script averages the atoms' charges, and gives any maximum of the density on a bond between two like atoms of a non-metal or metalloid to those atoms.", "Electrons between the atoms, as in an electride, count as an atom's unless the density has a maximum there.", "The remaining notes are on the crystal's structure and ground state.", "r²SCAN+rVV10 can give a metal moments that are too large, or that the real one lacks, and can choose the wrong order."], "caution": "The crystal's structure or ground state is in some doubt; see the notes after the results.", "structure": {"cell": {"a": 3.899, "c": 39.4}, "sites": [["Y", "6c", 0, 0, 0.1314], ["Y", "6c", 0, 0, 0.2938], ["Se", "6c", 0, 0, 0.418], ["S", "3a", 0, 0, 0]], "relaxed_in": "r²SCAN+rVV10", "starting_structure": "a calculated one from the Alexandria database"}, "values": {"mean_charges_e": {"Y": 1.23, "Se": -1.58, "S": -1.78}, "charges_of_unlike_sites_e": {"Y1": 0.76, "Y2": 1.71}, "mean_basin_volumes_Å3": {"Y": 21.2, "Se": 30.7, "S": 26.7}}, "ground_state": {"method": "r²SCAN+rVV10", "program": "our DFT code", "energy_above_hull_meV_per_atom": 7, "magnetic_order": "ferromagnetic", "kind_of_order_is_decided_in_this_method": false}, "notes_on_the_results": {"notes": ["The remaining notes are on the crystal's structure and ground state.", "The magnetic order is undecided, since the lowest states are too close to rank with confidence."]}, "run_times": {"this_property": ["Our DFT code, r²SCAN+rVV10 single point with Bader charges (7 atoms, 722 k-points, spin-polarised): 31 s on 16 vCPUs (AMD EPYC)."]}}